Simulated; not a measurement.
{"formula": "LaZrSn", "space_group": "I4/mmm", "property": "Bader charges", "method": {"name": "r²SCAN, with Bader's analysis of the density", "program": "our DFT code", "known_error": "In our tests on over 100 crystals, our DFT code's and VASP's mean charges of an element differed by 0.01 e in the median, and by about 0.3 e at most, in perchlorates, where our DFT code's match a calculation with all the electrons."}, "notes": ["A Bader charge is not an oxidation state: in a salt it's usually smaller, and in an alloy it also counts how the atoms share the space.", "Our own script averages the atoms' charges, and gives any maximum of the density on a bond between two like atoms of a non-metal or metalloid to those atoms.", "Electrons between the atoms, as in an electride, count as an atom's unless the density has a maximum there.", "The values leave out spin–orbit coupling.", "The remaining notes are on the crystal's structure and ground state.", "r²SCAN can give a metal moments that are too large, or that the real one lacks, and can choose the wrong order."], "values": {"mean_charges_e": {"La": 1.26, "Zr": 0.68, "Sn": -1.94}, "mean_basin_volumes_Å3": {"La": 27.3, "Zr": 22.1, "Sn": 38.7}}, "structure": {"cell": {"a": 4.497, "c": 17.444}, "sites": [["La", "4e", 0, 0, 0.1766], ["Zr", "4c", 0, 0.5, 0], ["Sn", "4e", 0, 0, 0.3784]], "relaxed_in": "r²SCAN", "starting_structure": "a calculated one from the Alexandria database"}, "ground_state": {"method": "r²SCAN", "program": "our DFT code", "energy_above_hull_meV_per_atom": 12, "magnetic_order": "ferromagnetic"}, "run_times": {"this_property": ["Our DFT code, r²SCAN single point with Bader charges (6 atoms, 512 k-points, spin-polarised): 57 s on 4 vCPUs (AMD EPYC)."]}}